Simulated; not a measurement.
{"material": "amorphous Zr₈₀La₂₀ oxide", "nominal_atomic_percent": {"La": 6.9, "O": 65.52, "Zr": 27.59}, "how_its_cells_were_made": "The learned potential PET-MAD-S 1.6 cooled 6 melts of about 100 atoms (starting temperature 3600 to 4400 K) at 80 to 97 K/ps, with its pressure corrected to DFT's, to 45% of their starting temperature, and then to 300 K in a few ps. VASP, in r²SCAN+rVV10 without spin, then relaxed each glass's atoms and volume at 0 K. Springs kept the hot anions from pairing. So fast a quench leaves more disorder than a real glass has, and the composition may really crystallise or unmix.", "cell": "Number 2 of 6. One cell's values scatter about the glass's.", "atoms_in_the_cell": {"La": 8, "O": 66, "Zr": 27}, "structure": {"method": "A learned potential's quench, last relaxed in r²SCAN+rVV10 by our DFT code.", "cubic_cell_side_angstrom": 11.125, "positions_angstrom": {"La": [[5.89, 8.83, 2.21], [8.74, 3.61, 8.54], [2.51, 10.66, 3.16], [9.09, 7.96, 8.72], [9.06, 11.07, 3.24], [10.99, 5.34, 10.93], [6.33, 11.09, 9.74], [4.62, 2.87, 0.43]], "O": [[1.88, 1.18, 5.44], [1.93, 2.52, 1.13], [1.0, 9.61, 5.03], [5.56, 6.55, 1.21], [3.84, 4.71, 2.16], [8.97, 7.25, 10.99], [4.49, 0.6, 0.03], [2.9, 3.97, 4.81], [5.29, 8.35, 6.73], [3.69, 10.27, 6.1], [9.73, 8.48, 3.76], [6.58, 5.61, 5.17], [7.33, 6.64, 2.84], [3.02, 2.34, 9.7], [4.24, 7.15, 8.62], [5.15, 1.4, 5.67], [5.83, 3.44, 4.15], [4.19, 6.45, 3.95], [6.87, 8.72, 4.51], [8.19, 9.44, 1.79], [6.84, 4.68, 7.72], [3.35, 8.58, 2.57], [10.02, 0.5, 5.42], [9.31, 1.03, 0.45], [2.53, 9.29, 9.43], [2.81, 7.04, 0.27], [10.09, 5.56, 8.54], [9.57, 5.98, 1.77], [5.03, 10.59, 3.63], [2.18, 10.36, 0.72], [0.67, 0.82, 10.27], [0.21, 0.45, 2.52], [1.11, 5.13, 6.25], [9.94, 3.25, 1.85], [10.93, 2.51, 7.29], [2.3, 7.45, 6.77], [1.77, 0.48, 8.0], [7.8, 2.56, 6.48], [6.95, 10.56, 7.28], [10.21, 10.46, 7.85], [1.54, 6.63, 4.09], [4.58, 4.81, 10.18], [4.94, 2.68, 7.81], [1.18, 5.05, 2.01], [10.61, 9.44, 0.01], [0.55, 3.24, 3.86], [6.73, 2.21, 10.64], [1.68, 4.71, 9.01], [0.52, 7.34, 9.65], [8.49, 4.44, 10.81], [7.8, 7.32, 6.88], [2.46, 2.92, 7.28], [8.59, 1.22, 8.76], [4.42, 5.19, 6.87], [10.79, 3.16, 10.2], [7.35, 0.31, 4.85], [3.87, 1.85, 2.83], [0.68, 7.76, 1.69], [6.76, 4.2, 1.64], [9.83, 5.97, 4.6], [5.35, 8.97, 10.97], [10.7, 7.68, 6.81], [8.26, 9.82, 9.83], [4.27, 10.94, 8.5], [7.25, 1.48, 2.36], [6.7, 6.69, 9.66]], "Zr": [[3.53, 8.88, 7.63], [0.72, 6.3, 7.9], [5.72, 1.42, 3.69], [6.07, 6.55, 7.65], [2.48, 3.41, 2.87], [1.07, 2.47, 8.94], [2.69, 6.73, 2.31], [7.98, 7.04, 4.81], [0.1, 7.78, 4.91], [9.79, 11.03, 9.86], [6.04, 3.52, 6.25], [3.69, 4.16, 8.58], [1.09, 3.12, 5.79], [0.52, 11.0, 6.41], [3.0, 5.9, 5.48], [8.44, 0.65, 6.74], [10.6, 4.84, 3.08], [2.85, 0.15, 10.14], [1.42, 8.63, 11.07], [8.05, 2.69, 0.9], [4.73, 7.15, 10.56], [7.56, 5.94, 0.58], [9.74, 8.2, 1.5], [5.76, 5.27, 3.18], [5.83, 10.05, 5.61], [0.11, 1.73, 1.04], [3.6, 1.14, 7.0]]}}, "density": {"method": "The volume that VASP's r²SCAN+rVV10 gave after the learned potential's quench.", "known_error": "It was 4% from the measured density (root mean square) in 45 oxide glasses and dense films.", "g_per_cm3": 5.58}, "thermal_conductivity": {"method": "Calculated by the harmonic theory of Allen and Feldman, in r²SCAN+rVV10 without spin, by our plane-wave PAW DFT code. That relaxed the cell's atoms again at its volume, to 0.003 eV/Å, and found its force constants by perturbation theory, at 500 eV and Γ. They were interpolated to 4×4×4 wavevectors, with the long-ranged forces of the Born charges. A mode's diffusivity sums its couplings to the others by the heat flux, and we gave that sum's delta function a Gaussian's standard deviation of 1 meV, which is four spacings of the lower half of the modes. The modes have Bose–Einstein statistics, and the structure is frozen at every temperature. Anharmonicity, the long free paths of sound waves, any electrons' heat and a film's interfaces are left out.", "known_error": "It usually reads low, and it failed its check on films. For about 55 bulk oxide glasses at room temperature, it gave a median 0.8 of the measured value, and 0.65 to 1.1 for eight in ten. About a quarter of those were measured as diffusivities, which we multiplied by our own heat capacities. For 19 oxide and nitride films the median was 0.8 too, but that range was 0.5 to 1.6, and it predicted the changes between one laboratory's films no better than assuming none. In–Zn and In–Ga–Zn oxides read 0.45 to 0.75, and no oxide of Hf or Zr could be checked. Other temperatures are nearly unchecked, and the cold values can be much lower still, as Si₃N₄'s was at 100 K.", "at_300_k_w_per_m_k": 0.866, "along_x_y_and_z_at_300_k_w_per_m_k": [0.831, 0.848, 0.918], "by_temperature_w_per_m_k": {"100 K": 0.436, "150 K": 0.606, "200 K": 0.726, "250 K": 0.808, "300 K": 0.866, "400 K": 0.935, "500 K": 0.973, "600 K": 0.995}}, "dielectric_response": {"method": "Perturbation theory in r²SCAN+rVV10 by our DFT code, on a shifted 2×2×2 mesh, with the ions' part from the harmonic modes at Γ. One soft mode can dominate that part in a cell.", "known_error": "These weren't themselves checked against measurements. In 356 oxide cells both constants were a median 2% above those of a method in VASP, whose static constant erred by about 25% against measured oxides. That one was 1.6 to 1.8 times too high for five of nine films with much La or Zr, and only 0.4 to 0.6 of the four highest measured constants, those of Nb₂O₅, SrTa₂O₆, LaLuO₃ and a bismuth borate.", "electronic_dielectric_constant": 4.49, "static_dielectric_constant": 22.4, "mean_born_charges_e": {"La": 4.32, "O": -2.59, "Zr": 5.05}}, "run_times": ["r²SCAN+rVV10 relaxation, perturbation theory with a field and Allen–Feldman sums in our DFT code (101 atoms): 595 s on 16 vCPUs (AMD EPYC)."]}